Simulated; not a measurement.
{"formula": "WPd2Au", "space_group": "R-3m", "property": "optical response and colour of a metal", "method": {"name": "r²SCAN", "program": "dft", "known_error": "In our tests on 21 metals, its reflectance near 633 nm missed the measured one by 4 percentage points in the median, but by 19 to 28 in copper, TiN and AuAl₂, and in an earlier test by 38 in VN."}, "notes": ["The spectrum is that of independent particles, without local fields or spin–orbit coupling. The free electrons' damping isn't calculated, but taken as 0.1 eV. The transitions between bands are smeared by 0.1 eV, and their lifetimes, which would smooth peaks and dips, are left out.", "A reflectance is a flat surface's at normal incidence, and the colour is that of its mirror reflection in daylight. They and ε are means over polarisations. The film is free-standing and has that mean ε, and the sunlight is AM1.5G. The sphere is far smaller than the wavelength, and a value for a range is a mean over photon energy.", "r²SCAN puts the filled d bands of Au too high, so any transitions from them begin too low, in a true metal by some tenths of an eV.", "The lowest plasmon is taken as the first energy at which ε₁ rises through zero with an ε₂ under 2, or under 5 if that zero is sharp. The strongest peak of energy loss can lie far higher. Over 8 eV ε₁ often grazes zero, so the plasmon can be many eV wide, and another zero could have counted. Its energy hasn't been tested against measurement."], "values": {"unscreened_plasma_energy_of_free_electrons_eV": 6.59, "least_unscreened_plasma_energy_over_polarisations_eV": 4.63, "polarisation_of_plasmon_and_onset": "across c", "lowest_plasmon_eV": 23.2, "interband_onset_eV": null, "reflectance_percent": {"450 nm": 58, "550 nm": 58, "633 nm": 63, "650 nm": 64}, "permittivity_at_633_nm": {"ε1": -8.0, "ε2": 21}, "interband_ε2": {"0.5 eV": 70, "0.75 eV": 50, "1 eV": 39, "1.25 eV": 32, "1.5 eV": 26, "2 eV": 20, "3 eV": 16, "5 eV": 7.7}, "plasmonic_quality_−ε1/ε2_at_633_nm": 0.38, "colour_CIELAB": {"L*": 81, "a*": 2, "b*": 1, "C*": 3}, "sunlight_absorbed_by_an_opaque_piece_percent": 32, "daylight_through_a_10_nm_film_percent": 21, "width_of_hyperbolic_range_eV": 0.0, "absorption_of_a_small_sphere_in_water_um2_per_um3": {"400 to 700 nm": 14, "700 to 1350 nm": 3.4}, "mean_interband_ε2_from_800_to_2500_nm": 41}, "structure": {"cell": {"a": 2.805, "c": 27.687}, "sites": [["W", "3a", 0, 0, 0], ["Pd", "6c", 0, 0, 0.2539], ["Au", "3b", 0, 0, 0.5]], "relaxed_in": "r²SCAN", "starting_structure": "a calculated one from the Alexandria database"}, "ground_state": {"method": "r²SCAN", "program": "dft", "energy_above_hull_meV_per_atom": 88, "magnetic_order": "none"}, "notes_on_the_results": {"notes": ["The free electrons' plasma energy is 6.59 eV (7.4 across c and 4.6 along c). The plasmon is given for light polarised across c, where the crystal conducts best. That polarisation's ε₁ first rises through zero at 9.91 eV, but with an ε₂ of 2.4 that is too damped to count as a plasmon. With such a loss a zero counts only if its width is under a fifth of its energy, and this one's width is 6.37 eV. The lowest zero that is sharp, or has little loss, is the plasmon at 23.20 eV.", "For light polarised across c, the ε₂ of the transitions between bands is already over 1 at 0.3 eV, the lowest energy that is looked at, so no onset is given. A clear window, in which it stays under 1 just above the plasmon, is looked for only where the plasmon lies under 5 eV.", "At 633 nm, depending on the polarisation, it reflects 65% across c and 61% along c, a contrast of 3 points by the unrounded values.", "The absorption of a small sphere of it in water has no strong, clear peak between 0.5 and 5 eV, but rises to 68 μm² per μm³ by 5 eV. The sphere's plasmon needs ε₁ near −3.5 and a small ε₂.", "From 0.82 eV to 1.38 eV, ε₁ is negative for one polarisation and positive for another, and that is the widest of several such stretches. But to count as hyperbolic it has to be larger in size than ε₂ in both, and no such range is 0.05 eV wide. Within that stretch it comes nearest at 1.06 eV, where ε is −50 + 39i across c and 3.4 + 44i along c."]}, "run_times": {"this_property": ["r²SCAN single point with independent-particle optics (4 atoms, 1,024 k-points, 73 bands, k·p interpolation between the k-points): 34 s on 4 vCPUs (AMD EPYC)."]}}